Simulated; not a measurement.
{"film": "amorphous In–Ga–Zn oxide (In:Ga:Zn = 4:1:1)", "defect": "one added H", "method": "Plane-wave PAW DFT in VASP 6.6.1, with the potentials In_d, Ga_d_GW, Zn, O and H, at 450 eV, in a periodic amorphous cell of about 72 metal atoms, made self-consistent at the one k-point (¼, ¼, ¼). Each run begins with a rough one in PBEsol, which in a charged cell gives a BRMIX warning, as it starts from neutral atoms. Every run is a single point at a structure that r²SCAN relaxed in our DFT code, in a cell that a learned potential had quenched. A defect's structure is a minimum from a search about one site. It needn't be the lowest there, nor its charge the stable one. The cell has one defect for about 100 O, and a uniform background cancels any charge. Its O are matched to the perfect film's by the least movement, which also names any vacant site, and a distance from the defect is from the nearest of that site and its H. r²SCAN and LAK are meta-GGAs, and HSE06 is a screened hybrid. A quadrupole coupling, as NMR sees it, is C_Q = eQV_zz/h, where V_zz is the largest principal value in size of the electric field gradient at the nucleus, with the atoms at rest and no spin. η is that tensor's asymmetry, from 0 to 1, and near 1 the sign of C_Q means little. Q is 2.85783 for ²H, −25.58 for ¹⁷O, 772 for ¹¹⁵In, 107 for ⁷¹Ga and 122 for ⁶⁷Zn, in mb (Pyykkö, Mol. Phys. 116, 1328, 2018), the last good to 8%. The cores are frozen, so their polarisation is left out. The atoms described are any H, any hydroxyl's O, the nearest metal to any H on metal and, where electrons are trapped, the nearby metal or pair of metals whose spheres gain most s electrons in r²SCAN. Beside an H, those must also match the metals that hold the electrons in our DFT code. If that leaves no O or no metal, the most changed one is added, which is that within 4 Å whose 1s level the defect moves most, up or down. In, Ga and Zn count as bonded to O within 2.65, 2.35 and 2.5 Å, and to H within 2.45, 2.2 and 2.25, and H to O within 1.3.", "film's_making": "The film is modelled by 7 cubic, periodic and stoichiometric cells of 174 atoms, with no surface and no hydrogen of their own. A learned potential cooled each from a melt, at 10 K/ps from 1,900 to 700 K, at no pressure. 1 more of this film's cells was dropped for beginning to crystallise. r²SCAN relaxed the cells to zero pressure, though a cube keeps a shear stress of about 1 GPa, and aged them: it put a vacancy (neutral, and +2) or a proton at each O, or a hydride beside each metal atom, relaxed, undid that and relaxed again, and kept any form that was over 0.04 eV lower with no O–O or metal–metal bond. A wider search can still find lower ones. A sputtered or ALD film isn't made so, and its structure may differ.", "known_errors": "Against PySCF's r²SCAN with all electrons in 11 small molecules, the gradients at In, Ga and Zn were on average 10 to 12% too small with the usual potentials, and 2 to 4% with semicore ones, which free the next s and p shells. With either they were about 4% too small at O, and 3% too large at H. In four cells of amorphous InGaZnO₄, semicore potentials raised In's by 10%, Ga's by 9% and Zn's by 4%. No value here is corrected for that. In five defects' cells with the usual potentials, a cutoff of 600 eV or four k-points moved an element's in r²SCAN by under 1% on average. No larger cell was tried, and no second code has repeated a film.", "lab_check": "Against seven measured couplings of Zn, Ga and O in crystalline oxides and hydroxides, r²SCAN's median miss was 20%, which misses our bar of 15%, LAK's 20% and HSE06's 18%. r²SCAN's were 20 to 26% too small at three Ga, 43% at the one Zn, and up to 17% too large at three O. With semicore potentials, which we tried afterwards, its median miss was 18%. We found none at In or H, or in a film.", "series": "Quadrupole couplings: added H atoms in amorphous In–Ga–Zn oxide (In:Ga:Zn = 4:1:1)", "cell": {"name": "cell 3, site 166", "atoms_with_no_defect": "In48 Ga12 Zn12 O102", "side_Å": 13.18, "film's_density_g/cm³": 6.37}, "charge": "−1", "hydrogen_is": "H on metal", "atoms_within_4_Å_of_the_defect_or_described_below,_by_their_numbers_in_this_cell,_xyz_in_Å": "H 174: 0.00 0.00 0.00; Zn 69: -0.73 -1.36 -0.87; In 27: 0.62 1.28 1.12; O 166: 1.03 -1.11 -1.93; O 154: -1.58 1.72 0.94; O 108: -0.29 -2.45 0.88; O 171: -0.94 0.79 -2.48; In 43: -1.12 2.30 -1.13; O 102: 0.85 -0.11 2.66; O 130: -2.65 -0.71 -0.72; Ga 51: -0.37 -1.48 2.44; O 112: 2.75 0.85 0.71; O 77: 0.74 2.87 -0.25; In 6: 2.81 -0.30 -1.06; Ga 54: 0.72 0.35 -3.24; In 15: -3.14 0.21 1.16; O 78: 2.85 -1.94 0.38; O 122: -2.19 -1.15 2.50; O 118: 2.33 1.10 -2.54; Zn 71: 3.00 -0.77 2.00; O 81: -1.31 -2.10 -2.77; In 8: 1.35 -3.55 0.19", "about_this_form": ["This form came from a search for H on metal, which usually isn't the lowest at this charge: in r²SCAN a hydroxyl beside a metal–metal bond is often lower."], "nuclei": [{"nucleus": "²H of atom 174", "is": "an H on metal", "neighbours_(and_how_many_O_each_metal_has)": "Zn at 1.77 Å (4 O), In at 1.81 Å (5 O); nearest O at 2.45 and 2.52 Å", "C_Q_MHz": {"r²SCAN": 0.077, "LAK": 0.08, "HSE06": 0.08}, "η": {"r²SCAN": 0.03, "LAK": 0.03, "HSE06": 0.03}}, {"nucleus": "¹⁷O of atom 171", "is": "the most changed O within 4 Å", "neighbours_(and_how_many_O_each_metal_has)": "Ga at 1.88 Å (5 O), In at 2.03 Å (5 O), In at 2.15 Å (6 O)", "from_the_defect_Å": 2.77, "in_the_perfect_film": "Ga at 1.93 Å (5 O), In at 2.09 Å (5 O), Zn at 2.16 Å (5 O), In at 2.26 Å (6 O)", "moved_from_there_Å": 0.23, "in_the_perfect_film_in_r²SCAN": {"C_Q_MHz": 3.04, "η": 0.71}, "C_Q_MHz": {"r²SCAN": 5.53, "LAK": 5.23, "HSE06": 5.72}, "η": {"r²SCAN": 0.37, "LAK": 0.39, "HSE06": 0.37}}, {"nucleus": "⁶⁷Zn of atom 69", "is": "the nearest metal to an H on metal", "neighbours": "O at 2.03, 2.06, 2.11 and 2.12 Å; H at 1.77 Å; nearest metal In at 2.99 Å", "from_the_defect_Å": 1.77, "in_the_perfect_film": "O at 2.00, 2.01, 2.07, 2.11 and 2.16 Å; nearest metal In at 2.81 Å", "moved_from_there_Å": 0.34, "in_the_perfect_film_in_r²SCAN": {"C_Q_MHz": 26.3, "η": 0.41}, "C_Q_MHz": {"r²SCAN": 17.9, "LAK": 18.3, "HSE06": 18.1}, "η": {"r²SCAN": 0.48, "LAK": 0.47, "HSE06": 0.48}}], "other_atoms_within_4_Å": {"columns": "the atom (and its neighbours), its distance from the defect in Å, C_Q in MHz in the perfect film in r²SCAN, the same here in r²SCAN, LAK and HSE06, and η here in r²SCAN", "rows": ["In 27 (5 O and 1 H, was 6 O) 1.81 317 235 235 247 0.12", "O 166 (In2GaZn) 2.45 1.67 2.14 2.06 2.22 0.34", "O 154 (In3Ga) 2.52 -1.92 -1.62 -1.56 -1.69 0.60", "O 108 (InGaZn, was In2GaZn) 2.62 3.46 -3.30 -3.16 -3.40 0.74", "In 43 (5 O) 2.79 -157 -72 -72 -75 0.95", "O 102 (In2GaZn, was In2Ga) 2.80 4.10 -3.89 -3.67 -4.05 0.47", "O 130 (In3Zn) 2.83 2.78 2.30 2.08 2.51 0.17", "Ga 51 (4 O) 2.88 18.8 14.6 14.7 15.1 0.84", "O 112 (In3Zn) 2.96 1.05 -2.63 -2.46 -2.81 0.45", "O 77 (In4, was In3) 2.97 5.40 5.09 4.69 5.39 0.35", "In 6 (5 O, was 6 O) 3.02 204 232 230 243 0.26", "Ga 54 (5 O) 3.33 11.2 8.2 8.2 8.4 0.74", "In 15 (6 O) 3.36 -66 72 70 74 0.36", "O 78 (In3Zn) 3.47 2.06 2.20 2.08 2.26 0.48", "O 122 (In3Ga) 3.52 3.60 3.99 3.72 4.21 0.32", "O 118 (In2Ga) 3.62 4.90 5.07 4.66 5.36 0.58", "Zn 71 (5 O) 3.69 32.1 32.8 33.8 33.1 0.32", "O 81 (In2Zn2) 3.71 2.86 2.75 2.56 2.89 0.51", "In 8 (5 O) 3.80 292 317 314 332 0.67"]}, "run_times": ["r²SCAN ground state, with core levels and field gradients, in VASP, 2 runs (174 to 175 atoms): 561 to 652 s each on 16 vCPUs (AMD EPYC, Intel Xeon).", "LAK ground state, with core levels and field gradients, in VASP (175 atoms): 902 s on 16 vCPUs (AMD EPYC).", "HSE06 ground state, with core levels and field gradients, in VASP (175 atoms): 3,197 s on 16 vCPUs (AMD EPYC)."]}